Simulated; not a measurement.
{"formula": "Rb3Ce2CrS6", "space_group": "C2/m", "property": "magnetic ground state among collinear orders", "method": {"name": "r²SCAN+rVV10", "program": "dft", "known_error": "On compounds of Ce, Yb and the actinides in our tests, it told rightly whether a magnet has a net moment or is an antiferromagnet in 29 of 41, and gave moments to 30 of 43 that have no magnetic order. Its competing phases and elements may have used any of our builds. Put on one zero, their energies agreed within 0.13 meV per atom in nine of ten, but about one magnetic run in fifty ended in another state."}, "notes": ["The moments are spins alone, and a site's is that within a sphere whose radius is about 0.4 of its atom's shortest bond.", "A label such as S1 counts that element's sites, in the structure's order.", "r²SCAN leaves the 4f electron of trivalent Ce at the Fermi level, which can make an insulator a metal. A partly filled 4f shell has several states in r²SCAN, and a calculation can end in one that is up to 0.1 eV per atom above the lowest.", "Beside the open 4f shell of trivalent Ce, Eu or Yb, the gap in r²SCAN+rVV10 usually opens at the 4f levels, and was 4 to 8 times too narrow in our tests on five oxides.", "The moment on Ce is the spin alone, without the orbital moment, which opposes the spin and is usually larger."], "caution": "Some of these results are doubtful; see the notes after them.", "values": {"magnetic_order": "ferromagnetic", "kind_of_order_is_decided_in_this_method": false, "net_moment_μB_per_formula_unit": 5.0, "magnetisation_T": 0.18, "site_moments_μB": {"Ce": 1.0, "Cr": 2.89, "S1": -0.04, "S2": -0.04}, "list_of_orders": [{"order": "spins opposed in none of the Cr–Cr pairs at 7.01 Å, none of the Ce–Ce pairs at 4.03 Å and all of the Ce–Cr pairs at 7.93 Å", "energy_meV_per_magnetic_atom": 0.0}, {"order": "parallel spins", "energy_meV_per_magnetic_atom": 0}, {"order": "spins opposed in 2/3 of the Cr–Cr pairs at 7.01 Å, none of the Ce–Ce pairs at 4.03 Å and all of the Ce–Cr pairs at 7.93 Å", "energy_meV_per_magnetic_atom": 2.1}, {"order": "Ce opposed to Cr (spins opposed in none of the Cr–Cr pairs at 7.01 Å, none of the Ce–Ce pairs at 4.03 Å and all of the Ce–Cr pairs at 7.93 Å)", "energy_meV_per_magnetic_atom": 4.5}]}, "structure": {"cell": {"a": 7.008, "b": 12.134, "c": 7.937, "beta": 107.2}, "sites": [["Rb", "2a", 0, 0, 0], ["Rb", "4g", 0, 0.3275, 0], ["Ce", "4h", 0, 0.1662, 0.5], ["Cr", "2d", 0, 0.5, 0.5], ["S", "4i", 0.2654, 0, 0.6912], ["S", "8j", 0.2122, 0.3507, 0.6886]], "relaxed_in": "r²SCAN+rVV10", "starting_structure": "a calculated one from the Alexandria database"}, "ground_state": {"method": "r²SCAN+rVV10", "program": "dft", "energy_above_hull_meV_per_atom": 76}, "notes_on_the_results": {"notes": ["By their coarse meshes of k-points, the list's energies can be several meV off.", "The magnetic order is undecided, since the lowest states are too close to rank with confidence. One of them has opposed spins and no net moment, and the values are for another.", "This is the lowest state found from 18 collinear starts. The list's distances and energies, per Ce or Cr atom, are from rougher runs with fewer k-points, on the structure relaxed from parallel spins. With the full k-points, and relaxed only where that promised a gain, the best other state lies within 0.1 meV per Ce or Cr atom of it. The list leaves out further states, from +2.2 up."]}}